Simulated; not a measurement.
{"formula": "Ni3Cu2Ga8", "space_group": "Cmmm", "property": "plasma frequency and Fermi velocity", "method": {"name": "r²SCAN", "program": "The DFT code and BoltzTraP2 26.3.1", "known_error": "In our tests on 28 metals, its plasma frequencies missed the measured ones by 13% in the median and were mostly too high, most of all in the magnets Fe and FeSn, at 1.7 and 2.6 times the measured."}, "notes": ["BoltzTraP2 interpolated the bands from 472 irreducible k-points. The sums over the Fermi surface are at 300 K, without spin–orbit coupling. The plasma frequency is Drude's, unscreened. All electrons are taken to have one mean free path λ, which isn't calculated. Correlations that make electrons heavier are left out."], "structure": {"cell": {"a": 8.033, "b": 11.477, "c": 4.039}, "sites": [["Ni", "2a", 0, 0, 0], ["Ni", "4h", 0.2453, 0, 0.5], ["Cu", "4i", 0, 0.248, 0], ["Ga", "4j", 0, 0.1287, 0.5], ["Ga", "4j", 0, 0.3795, 0.5], ["Ga", "8p", 0.2404, 0.3765, 0]], "relaxed_in": "r²SCAN", "starting_structure": "a calculated one from the Alexandria database"}, "values": {"plasma_frequency_eV": 6.16, "rms_fermi_velocity_1e5_m_per_s": 7.71, "resistivity_times_mean_free_path_1e-16_ohm_m2": 10.6, "lowest_plasma_frequency_eV": 5.64, "highest_plasma_frequency_eV": 6.59, "resistivity_times_mean_free_path_along_best_axis_1e-16_ohm_m2": 9.62, "resistivity_times_mean_free_path_along_worst_axis_1e-16_ohm_m2": 11.9}, "ground_state": {"method": "r²SCAN", "program": "dft", "energy_above_hull_meV_per_atom": 47, "magnetic_order": "none"}, "notes_on_the_results": {"notes": ["The plasma frequency is 6.59 eV along c, 6.21 along b and 5.64 along a, with a root mean square of 6.16. On their own k-mesh, these sums have 0.35 states per eV and atom at the Fermi level.", "The resistivity times λ is 9.62 × 10⁻¹⁶ Ω m² along c, 10.6 along b and 11.9 along a, with a harmonic mean of 10.6."]}, "run_times": {"this_property": ["r²SCAN single point with band energies, 5 runs (13 atoms, 250 k-points): from 13 s (bands at 472 k-points) to 37 s (bands at 320 k-points) on 16 vCPUs, summing to 2.0 min.", "BoltzTraP2, band interpolation and Boltzmann transport, 3 runs (13 atoms, 7 bands): from 10 s (185 irreducible k-points) to 15 s (472 irreducible k-points) on 4 vCPUs (AMD EPYC), summing to 36 s.", "Together these used 34 vCPU-minutes."]}}